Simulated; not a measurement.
{"formula": "RbSrVCl6", "space_group": "P312", "property": "magnetocrystalline anisotropy and orbital moments", "method": {"name": "r²SCAN with spin–orbit coupling, in the projected form, by second variation", "program": "dft", "known_error": "Our tests hardly cover such a crystal, and so don't give its error. r²SCAN has no unique form for spins that can tilt. On 60 random magnets with small cells, in the DFT code but with older PAW data and coarser k-meshes, the spin–orbit part in its multicollinear form, which we trust less, differed from the projected form's by a median of 21%, and had the other sign for 6. In the projected form, second variation came within 10% of self-consistent runs for 56 of the 58 of those that had both."}, "notes": ["These values belong to the calculated collinear order, which may well not be the real one, and another order would have others.", "The anisotropy is for 0 K, and includes the dipolar energy. We haven't tested the orbital moments against measurements.", "The remaining notes are on the crystal's structure and ground state.", "In our tests on five chlorides and bromides, the gap in r²SCAN with a U was up to 1.5 eV too narrow.", "r²SCAN+U+rVV10 can choose the wrong magnetic order, or give one to a crystal that really has none."], "caution": "Some of these results are doubtful; see the notes after them.", "structure": {"cell": {"a": 6.986, "c": 6.704}, "sites": [["Rb", "1a", 0, 0, 0], ["Sr", "1d", "1/3", "2/3", 0.5], ["V", "1f", "2/3", "1/3", 0.5], ["Cl", "6l", 0.3908, 0.0504, 0.7092]], "relaxed_in": "r²SCAN+U+rVV10 (U = 1 eV on V)", "starting_structure": "a calculated one from the Alexandria database"}, "values": {"anisotropy_constant_MJ_per_m3": -0.094, "anisotropy_energy_meV_per_magnetic_atom": -0.17, "easy_plane_at_right_angles_to": "c", "direction_is_clear_of_the_known_error": null, "spin_magnetisation_T": 0.08, "orbital_moments_μB": {"spins along c": {"V": -0.02}, "spins along [1 −1 0]": {"V": -0.036}}}, "ground_state": {"method": "r²SCAN+U+rVV10", "program": "dft", "energy_above_hull_meV_per_atom": 74, "magnetic_order": "ferromagnetic", "kind_of_order_is_decided_in_this_method": false}, "notes_on_the_results": {"notes": ["These values may be far off, even in sign, since it is an insulator whose V has 2 of one spin's d orbitals, and none of the other's, over 80% full.", "Spin–orbit coupling is added to the collinear state by second variation. In r²SCAN the spin moments within atomic spheres are V 1.74 μB. This calculation leaves out the U, so its moments and gap differ from the ground state's. Without spin–orbit coupling, and on a rough k-mesh, the gap is about 1.0 eV.", "The spins come out lying in the plane at right angles to c. Along c they cost 0.167 meV per magnetic atom more, so K = −0.094 MJ/m³. In our tests on insulators semilocal functionals have missed by as much as this K, so which direction is easiest is in some doubt.", "In meV per magnetic atom, the energy along [1 −1 0] less that along c is made of −0.166 from spin–orbit coupling in second variation and −0.001 from the dipolar fields between the atoms (without a sample's shape). Half the change in each element's spin–orbit energy is Rb +0.001, Sr +0.002, V −0.131, Cl −0.035. That splits what two elements cause together equally between them, and would add up to the first part if second order were exact.", "Orbital moments are means over a site's atoms, projected on orthogonalised (Löwdin) atomic orbitals, in second variation, and positive where parallel to the atom's spin.", "The anisotropy field 2|K|/M would be 2.88 T, but no field, magnetic hardness or energy product is given as a value where μ₀M is under 0.2 T.", "The dipolar part is summed over the spin density of the run without spin–orbit coupling. It leaves out each atom's field on itself, taking an atom to be all the points that lie nearest to it. With touching spheres as the atoms, it would be −0.002 meV per magnetic atom, in place of −0.001.", "In its projected form, r²SCAN sees the spin density only along the direction that is being tested, so a tilt of the spins away from that direction has no exchange field.", "The finest k-mesh has 512 points, with a smearing of 0.05 eV. The directions are compared by their free energies at that smearing. The PAW data and the cutoff, of 429 eV, are the defaults of the DFT code.", "The remaining notes are on the crystal's structure and ground state.", "The magnetic order is undecided, since the lowest states are too close to rank with confidence.", "The gap depends on the order: in r²SCAN+U+rVV10 and on the same k-points, another state, with opposed spins and no net moment, has a gap that is 0.07 eV wider."]}, "run_times": {"this_property": ["r²SCAN single point (9 atoms, 4×4×4 k-mesh, spin-polarised): 32 s on 4 vCPUs (Intel Xeon).", "NumPy and SciPy, dipolar sum over the spin density: 13 s on 4 vCPUs (Intel Xeon).", "r²SCAN single point with force-theorem magnetic anisotropy, continued from the converged state (9 atoms, 4×4×4 k-mesh, 8×8×8 k-mesh for the non-self-consistent bands, spin-polarised): 3.0 min on 4 vCPUs (Intel Xeon).", "Together these used 15 vCPU-minutes."]}}